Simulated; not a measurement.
{"formula": "Ir3Zn8", "space_group": "C2/m", "property": "Bader charges", "method": {"name": "r²SCAN, with Bader's analysis of the density", "program": "our DFT code", "known_error": "In our tests on over 100 crystals, our DFT code's and VASP's mean charges of an element differed by 0.01 e in the median, and by about 0.3 e at most, in perchlorates, where our DFT code's match a calculation with all the electrons."}, "notes": ["Sites are numbered by element in the order of the structure's list, and are given only where an element's atoms differ by 0.05 e or more.", "A Bader charge is not an oxidation state: in a salt it's usually smaller, and in an alloy it also counts how the atoms share the space.", "Our own script averages the atoms' charges, and gives any maximum of the density on a bond between two like atoms of a non-metal or metalloid to those atoms.", "Electrons between the atoms, as in an electride, count as an atom's unless the density has a maximum there.", "The values leave out spin–orbit coupling."], "values": {"mean_charges_e": {"Ir": -0.99, "Zn": 0.37}, "charges_of_unlike_sites_e": {"Ir1": -1.03, "Ir2": -0.97, "Zn1": 0.33, "Zn2": 0.32, "Zn3": 0.42, "Zn4": 0.42}, "mean_basin_volumes_Å3": {"Ir": 19.4, "Zn": 11.4}}, "structure": {"cell": {"a": 9.332, "b": 3.133, "c": 10.555, "beta": 104.06}, "sites": [["Ir", "2a", 0, 0, 0], ["Ir", "4i", 0.0956, 0, 0.6447], ["Zn", "4i", 0.1783, 0, 0.2734], ["Zn", "4i", 0.272, 0, 0.9084], ["Zn", "4i", 0.3678, 0, 0.5434], ["Zn", "4i", 0.4547, 0, 0.1792]], "relaxed_in": "r²SCAN", "starting_structure": "a calculated one from the Alexandria database"}, "ground_state": {"method": "r²SCAN", "program": "our DFT code", "energy_above_hull_meV_per_atom": 50, "magnetic_order": "none"}, "run_times": {"this_property": ["Our DFT code, r²SCAN single point with Bader charges (11 atoms, 640 k-points): 18 s on 16 vCPUs (AMD EPYC)."]}}